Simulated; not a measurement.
{"material": "amorphous Hf₀.₅Sc₀.₅O₁.₅N₀.₁₇ on GaN", "family": "amorphous insulators on GaN and silicon carbide", "design": {"channel": "GaN", "host": "Sc", "guest": "Hf", "share": 0.5, "nitrogen": 0.1}, "what": "one periodic stack of amorphous Hf₀.₅Sc₀.₅O₁.₅N₀.₁₇ and GaN(0001), with two interfaces", "formula": "Ga120Hf20Sc20H18N128O67", "method": "Quenched from the melt with the learned potential PET-MAD, and partly relaxed in r²SCAN with the channel's inner planes held. The barriers use this stack's line-up, HSE06 edges for the channel, and dielectric-dependent PBE0 edges for the vibrating glass. The channel is two mirrored halves, whose backs are capped with hydrogen and face each other across a gap.", "check_against_measurements": {"summary": "Barriers for holes were compared with 18 photoemission values from three groups, mostly of simple oxides on GaN. A change of insulator within one group's values was 0.63 eV off, against 1.03 eV for predicting no change, but among the metal oxides alone it was hardly better than predicting no change. Barriers for electrons failed the same check (1.6 eV off, no better than no change), and oxynitrides, the interface's own dipole and the other properties are unchecked.", "properties": {"barrier for holes": {"bar": "missed, with an error in a change of 0.63 eV, where 0.5 was allowed and predicting no change gives 1.03", "least_change_taken_as_resolved": "0.65 eV"}}, "failed": {"barrier for electrons": "an error in a change of 1.63 eV, against a bar of 0.50 and 1.60 for predicting no change"}}, "known_limit": "Against 12 measured cases on GaN and SiC, ten of this method's conduction edges were within about 0.8 eV, as often high as low. MgO's was about 3 eV too low, and that of an oxide of Al and Ti 1.5 eV too high. So a change in the barrier for electrons between insulators was no better than predicting none.", "caveats": ["By our own rule, a cell is partly crystallised if its cations' strongest Bragg peak is over half a perfect crystal's. Glassy ones have 0.15 to 0.4 of it, and some lie between.", "The hybrid's gaps of these glasses can miss those of real films by about 2 eV either way. Silica's is 9.9 eV against a measured 8.9 (Afanas'ev and Stesmans, 2000), and MgO's barriers on GaN are 2.3 eV for holes and 0.1 for electrons, against a measured 1.2 and 2.8 (Supardan and colleagues, 2019)."], "against_photoemission": "This very pair wasn't compared. In the check's HfO₂ on GaN, the barrier for holes is 0.31 eV above the median of 2 series of measurements (whose values span 1.3 eV). Nitrogen moves the valence edge, and this design may miss by another amount.", "quench_ps": 13.8, "partly_crystallised": false, "strongest_bragg_peak_of_the_cations": 0.341, "barriers_ev": {"electrons": 1.666, "holes": 0.237}, "r2scan_gap_at_one_k_point_ev": 1.757, "largest_force_left_ev_angstrom": 0.133, "structure_from_learned_potential": {"lattice_angstrom": [[9.567, 5.524, 0.0], [-9.567, 5.524, 0.0], [0.0, 0.0, 44.274]], "sites_fractional": [["Ga", 0.0051, 0.5089, 0.6341], ["Ga", 0.1669, 0.8366, 0.6317], ["Ga", 0.9999, 0.0068, 0.6338], ["Ga", 0.1699, 0.3417, 0.6335], ["Ga", 0.3349, 0.6714, 0.6331], ["Ga", 0.3336, 0.1766, 0.6318], ["Ga", 0.5014, 0.5054, 0.6348], ["Ga", 0.6693, 0.8381, 0.6342], ["Ga", 0.5028, 0.0044, 0.6325], ["Ga", 0.6675, 0.3409, 0.6332], ["Ga", 0.8341, 0.6735, 0.6344], ["Ga", 0.8353, 0.1731, 0.6323], ["N", 0.1694, 0.6718, 0.6185], ["N", 0.3346, 0.0066, 0.6194], ["N", 0.1651, 0.1726, 0.6189], ["N", 0.3363, 0.5051, 0.6192], ["N", 0.5027, 0.8373, 0.6191], ["N", 0.502, 0.3401, 0.6186], ["N", 0.6676, 0.6708, 0.6198], ["N", 0.8324, 0.0045, 0.6188], ["N", 0.6677, 0.1731, 0.6193], ["N", 0.8375, 0.5082, 0.6197], ["N", 0.9997, 0.8391, 0.6195], ["N", 0.0038, 0.3418, 0.6191], ["Ga", 0.1668, 0.6667, 0.5746], ["Ga", 0.3336, 0.0008, 0.5749], ["Ga", 0.1659, 0.1673, 0.5748], ["Ga", 0.334, 0.5004, 0.5751], ["Ga", 0.5005, 0.8336, 0.575], ["Ga", 0.5007, 0.3347, 0.5748], ["Ga", 0.6668, 0.667, 0.5754], ["Ga", 0.8329, 0.0002, 0.5749], ["Ga", 0.6669, 0.1676, 0.5749], ["Ga", 0.8344, 0.5015, 0.5753], ["Ga", 0.9993, 0.8338, 0.5751], ["Ga", 0.0011, 0.3348, 0.575], ["N", 0.0, 0.5, 0.5606], ["N", 0.1667, 0.8333, 0.5606], ["N", 0.0, 0.0, 0.5606], ["N", 0.1667, 0.3333, 0.5606], ["N", 0.3333, 0.6667, 0.5606], ["N", 0.3333, 0.1667, 0.5606], ["N", 0.5, 0.5, 0.5606], ["N", 0.6667, 0.8333, 0.5606], ["N", 0.5, 0.0, 0.5606], ["N", 0.6667, 0.3333, 0.5606], ["N", 0.8333, 0.6667, 0.5606], ["N", 0.8333, 0.1667, 0.5606], ["Ga", 0.0, 0.5, 0.5164], ["Ga", 0.1667, 0.8333, 0.5164], ["Ga", 0.0, 0.0, 0.5164], ["Ga", 0.1667, 0.3333, 0.5164], ["Ga", 0.3333, 0.6667, 0.5164], ["Ga", 0.3333, 0.1667, 0.5164], ["Ga", 0.5, 0.5, 0.5164], ["Ga", 0.6667, 0.8333, 0.5164], ["Ga", 0.5, 0.0, 0.5164], ["Ga", 0.6667, 0.3333, 0.5164], ["Ga", 0.8333, 0.6667, 0.5164], ["Ga", 0.8333, 0.1667, 0.5164], ["N", 0.1667, 0.6667, 0.5019], ["N", 0.3333, 1.0, 0.5019], ["N", 0.1667, 0.1667, 0.5019], ["N", 0.3333, 0.5, 0.5019], ["N", 0.5, 0.8333, 0.5019], ["N", 0.5, 0.3333, 0.5019], ["N", 0.6667, 0.6667, 0.5019], ["N", 0.8333, 1.0, 0.5019], ["N", 0.6667, 0.1667, 0.5019], ["N", 0.8333, 0.5, 0.5019], ["N", 0.0, 0.8333, 0.5019], ["N", 1.0, 0.3333, 0.5019], ["Ga", 0.1667, 0.6667, 0.4577], ["Ga", 0.3333, 1.0, 0.4577], ["Ga", 0.1667, 0.1667, 0.4577], ["Ga", 0.3333, 0.5, 0.4577], ["Ga", 0.5, 0.8333, 0.4577], ["Ga", 0.5, 0.3333, 0.4577], ["Ga", 0.6667, 0.6667, 0.4577], ["Ga", 0.8333, 1.0, 0.4577], ["Ga", 0.6667, 0.1667, 0.4577], ["Ga", 0.8333, 0.5, 0.4577], ["Ga", 0.0, 0.8333, 0.4577], ["Ga", 1.0, 0.3333, 0.4577], ["N", 0.0, 0.5, 0.4433], ["N", 0.1667, 0.8333, 0.4433], ["N", 0.0, 0.0, 0.4433], ["N", 0.1667, 0.3333, 0.4433], ["N", 0.3333, 0.6667, 0.4433], ["N", 0.3333, 0.1667, 0.4433], ["N", 0.5, 0.5, 0.4433], ["N", 0.6667, 0.8333, 0.4433], ["N", 0.5, 0.0, 0.4433], ["N", 0.6667, 0.3333, 0.4433], ["N", 0.8333, 0.6667, 0.4433], ["N", 0.8333, 0.1667, 0.4433], ["Ga", 0.0, 0.5, 0.3991], ["Ga", 0.1667, 0.8333, 0.3991], ["Ga", 0.0, 0.0, 0.3991], ["Ga", 0.1667, 0.3333, 0.3991], ["Ga", 0.3333, 0.6667, 0.3991], ["Ga", 0.3333, 0.1667, 0.3991], ["Ga", 0.5, 0.5, 0.3991], ["Ga", 0.6667, 0.8333, 0.3991], ["Ga", 0.5, 0.0, 0.3991], ["Ga", 0.6667, 0.3333, 0.3991], ["Ga", 0.8333, 0.6667, 0.3991], ["Ga", 0.8333, 0.1667, 0.3991], ["N", 0.1667, 0.6667, 0.3846], ["N", 0.3333, 1.0, 0.3846], ["N", 0.1667, 0.1667, 0.3846], ["N", 0.3333, 0.5, 0.3846], ["N", 0.5, 0.8333, 0.3846], ["N", 0.5, 0.3333, 0.3846], ["N", 0.6667, 0.6667, 0.3846], ["N", 0.8333, 1.0, 0.3846], ["N", 0.6667, 0.1667, 0.3846], ["N", 0.8333, 0.5, 0.3846], ["N", 0.0, 0.8333, 0.3846], ["N", 1.0, 0.3333, 0.3846], ["H", 0.3333, 1.0, 0.3616], ["H", 0.1667, 0.1667, 0.3616], ["H", 0.3333, 0.5, 0.3616], ["H", 0.5, 0.8333, 0.3616], ["H", 0.6667, 0.6667, 0.3616], ["H", 0.6667, 0.1667, 0.3616], ["H", 0.8333, 0.5, 0.3616], ["H", 0.0, 0.8333, 0.3616], ["H", 1.0, 0.3333, 0.3616], ["Ga", 0.0005, 0.4987, 0.001], ["Ga", 0.1672, 0.8325, 0.9997], ["Ga", 0.0004, 0.9965, 0.999], ["Ga", 0.1668, 0.3319, 0.0009], ["Ga", 0.3346, 0.666, 0.0014], ["Ga", 0.3333, 0.1656, 0.0013], ["Ga", 0.4995, 0.4991, 1.0], ["Ga", 0.6709, 0.8306, 0.0018], ["Ga", 0.504, 0.0047, 0.0001], ["Ga", 0.6688, 0.3344, 0.9994], ["Ga", 0.8351, 0.6658, 0.9986], ["Ga", 0.8315, 0.1668, 0.9999], ["N", 0.168, 0.6673, 0.0146], ["N", 0.3337, 0.998, 0.0144], ["N", 0.1651, 0.1636, 0.0147], ["N", 0.3334, 0.4993, 0.0149], ["N", 0.5024, 0.8345, 0.0141], ["N", 0.5004, 0.3329, 0.0139], ["N", 0.6686, 0.6632, 0.0148], ["N", 0.8363, 0.0013, 0.0136], ["N", 0.668, 0.1683, 0.0153], ["N", 0.835, 0.5013, 0.014], ["N", 0.0004, 0.8317, 0.0139], ["N", 0.9997, 0.3315, 0.0149], ["Ga", 0.1668, 0.6669, 0.0588], ["Ga", 0.3334, 0.9995, 0.0587], ["Ga", 0.1662, 0.1658, 0.0587], ["Ga", 0.3335, 0.4997, 0.0589], ["Ga", 0.5003, 0.8337, 0.0586], ["Ga", 0.5005, 0.3335, 0.0584], ["Ga", 0.6672, 0.6658, 0.0587], ["Ga", 0.8345, 0.0009, 0.0584], ["Ga", 0.6671, 0.1672, 0.0588], ["Ga", 0.8334, 0.5004, 0.0583], ["Ga", 1.0, 0.8332, 0.0583], ["Ga", 0.9998, 0.333, 0.0588], ["N", 0.0, 0.5, 0.0731], ["N", 0.1667, 0.8333, 0.0731], ["N", 0.0, 0.0, 0.0731], ["N", 0.1667, 0.3333, 0.0731], ["N", 0.3333, 0.6667, 0.0731], ["N", 0.3333, 0.1667, 0.0731], ["N", 0.5, 0.5, 0.0731], ["N", 0.6667, 0.8333, 0.0731], ["N", 0.5, 0.0, 0.0731], ["N", 0.6667, 0.3333, 0.0731], ["N", 0.8333, 0.6667, 0.0731], ["N", 0.8333, 0.1667, 0.0731], ["Ga", 0.0, 0.5, 0.1173], ["Ga", 0.1667, 0.8333, 0.1173], ["Ga", 0.0, 0.0, 0.1173], ["Ga", 0.1667, 0.3333, 0.1173], ["Ga", 0.3333, 0.6667, 0.1173], ["Ga", 0.3333, 0.1667, 0.1173], ["Ga", 0.5, 0.5, 0.1173], ["Ga", 0.6667, 0.8333, 0.1173], ["Ga", 0.5, 0.0, 0.1173], ["Ga", 0.6667, 0.3333, 0.1173], ["Ga", 0.8333, 0.6667, 0.1173], ["Ga", 0.8333, 0.1667, 0.1173], ["N", 0.1667, 0.6667, 0.1318], ["N", 0.3333, 1.0, 0.1318], ["N", 0.1667, 0.1667, 0.1318], ["N", 0.3333, 0.5, 0.1318], ["N", 0.5, 0.8333, 0.1318], ["N", 0.5, 0.3333, 0.1318], ["N", 0.6667, 0.6667, 0.1318], ["N", 0.8333, 1.0, 0.1318], ["N", 0.6667, 0.1667, 0.1318], ["N", 0.8333, 0.5, 0.1318], ["N", 0.0, 0.8333, 0.1318], ["N", 1.0, 0.3333, 0.1318], ["Ga", 0.1667, 0.6667, 0.176], ["Ga", 0.3333, 1.0, 0.176], ["Ga", 0.1667, 0.1667, 0.176], ["Ga", 0.3333, 0.5, 0.176], ["Ga", 0.5, 0.8333, 0.176], ["Ga", 0.5, 0.3333, 0.176], ["Ga", 0.6667, 0.6667, 0.176], ["Ga", 0.8333, 1.0, 0.176], ["Ga", 0.6667, 0.1667, 0.176], ["Ga", 0.8333, 0.5, 0.176], ["Ga", 0.0, 0.8333, 0.176], ["Ga", 1.0, 0.3333, 0.176], ["N", 0.0, 0.5, 0.1904], ["N", 0.1667, 0.8333, 0.1904], ["N", 0.0, 0.0, 0.1904], ["N", 0.1667, 0.3333, 0.1904], ["N", 0.3333, 0.6667, 0.1904], ["N", 0.3333, 0.1667, 0.1904], ["N", 0.5, 0.5, 0.1904], ["N", 0.6667, 0.8333, 0.1904], ["N", 0.5, 0.0, 0.1904], ["N", 0.6667, 0.3333, 0.1904], ["N", 0.8333, 0.6667, 0.1904], ["N", 0.8333, 0.1667, 0.1904], ["Ga", 0.0, 0.5, 0.2346], ["Ga", 0.1667, 0.8333, 0.2346], ["Ga", 0.0, 0.0, 0.2346], ["Ga", 0.1667, 0.3333, 0.2346], ["Ga", 0.3333, 0.6667, 0.2346], ["Ga", 0.3333, 0.1667, 0.2346], ["Ga", 0.5, 0.5, 0.2346], ["Ga", 0.6667, 0.8333, 0.2346], ["Ga", 0.5, 0.0, 0.2346], ["Ga", 0.6667, 0.3333, 0.2346], ["Ga", 0.8333, 0.6667, 0.2346], ["Ga", 0.8333, 0.1667, 0.2346], ["N", 0.1667, 0.6667, 0.2491], ["N", 0.3333, 1.0, 0.2491], ["N", 0.1667, 0.1667, 0.2491], ["N", 0.3333, 0.5, 0.2491], ["N", 0.5, 0.8333, 0.2491], ["N", 0.5, 0.3333, 0.2491], ["N", 0.6667, 0.6667, 0.2491], ["N", 0.8333, 1.0, 0.2491], ["N", 0.6667, 0.1667, 0.2491], ["N", 0.8333, 0.5, 0.2491], ["N", 0.0, 0.8333, 0.2491], ["N", 1.0, 0.3333, 0.2491], ["H", 0.3333, 1.0, 0.2721], ["H", 0.1667, 0.1667, 0.2721], ["H", 0.3333, 0.5, 0.2721], ["H", 0.5, 0.8333, 0.2721], ["H", 0.6667, 0.6667, 0.2721], ["H", 0.6667, 0.1667, 0.2721], ["H", 0.8333, 0.5, 0.2721], ["H", 0.0, 0.8333, 0.2721], ["H", 1.0, 0.3333, 0.2721], ["O", 0.1766, 0.9684, 0.9052], ["O", 0.3425, 0.826, 0.908], ["O", 0.856, 0.2034, 0.6735], ["Sc", 0.6804, 0.3016, 0.8236], ["Hf", 0.6702, 0.2044, 0.9293], ["Sc", 0.1675, 0.6588, 0.9346], ["O", 0.0198, 0.8697, 0.7226], ["O", 0.4878, 0.9901, 0.6745], ["Sc", 0.3431, 0.3385, 0.7018], ["O", 0.3355, 0.6717, 0.6748], ["O", 0.9317, 0.6101, 0.7843], ["O", 0.3397, 0.594, 0.8525], ["Hf", 0.7576, 0.1013, 0.7559], ["Hf", 0.0227, 0.778, 0.8087], ["N", 0.3388, 0.03, 0.7344], ["O", 0.3033, 0.319, 0.9053], ["O", 0.0192, 0.5291, 0.6766], ["Sc", 0.1398, 0.2772, 0.8678], ["O", 0.5709, 0.9579, 0.7364], ["O", 0.0154, 0.1732, 0.9078], ["O", 0.6282, 0.4968, 0.9009], ["O", 0.293, 0.1739, 0.7853], ["O", 0.6672, 0.8349, 0.6764], ["N", 0.4932, 0.175, 0.9068], ["Hf", 0.4631, 0.7647, 0.8737], ["O", 0.5678, 0.6104, 0.791], ["O", 0.2986, 0.451, 0.7934], ["Hf", 0.16, 0.1617, 0.935], ["Hf", 0.1574, 0.0192, 0.754], ["Hf", 0.5329, 0.2248, 0.7552], ["O", 0.5012, 0.4927, 0.6765], ["O", 0.9794, 0.0203, 0.6748], ["O", 0.717, 0.133, 0.8384], ["Sc", 0.6643, 0.6405, 0.9323], ["N", 0.1661, 0.3215, 0.958], ["O", 0.3962, 0.8842, 0.8502], ["Hf", 0.4661, 0.3212, 0.8797], ["Sc", 0.3436, 0.0681, 0.815], ["Hf", 0.1965, 0.549, 0.7075], ["N", 0.5846, 0.354, 0.7902], ["O", 0.8276, 0.1839, 0.9578], ["O", 0.1571, 0.492, 0.9091], ["Sc", 0.5759, 0.9589, 0.8198], ["Sc", 0.8302, 0.3447, 0.6982], ["Hf", 0.0105, 0.703, 0.7028], ["O", 0.4859, 0.2104, 0.8442], ["O", 0.1668, 0.8373, 0.6738], ["O", 0.558, 0.4876, 0.8472], ["O", 0.8377, 0.6785, 0.9563], ["O", 0.6769, 0.3331, 0.9587], ["N", 0.0087, 0.3547, 0.7263], ["O", 0.1531, 0.1824, 0.7302], ["Sc", 0.511, 0.8431, 0.6971], ["Sc", 0.3313, 0.0167, 0.6893], ["O", 0.9775, 0.8993, 0.781], ["O", 0.7032, 0.9323, 0.7887], ["Sc", 0.3355, 0.4929, 0.9328], ["O", 0.963, 0.1066, 0.8515], ["O", 0.9577, 0.1712, 0.7799], ["O", 0.7148, 0.7351, 0.7394], ["O", 0.6841, 0.3662, 0.6745], ["Sc", 0.1319, 0.3265, 0.7621], ["Sc", 0.9743, 0.4895, 0.8733], ["O", 0.8469, 0.0355, 0.7253], ["Hf", 0.9155, 0.4516, 0.7607], ["Sc", 0.9099, 0.2107, 0.8208], ["Sc", 0.8302, 0.8594, 0.7041], ["Hf", 0.9967, 0.326, 0.9344], ["O", 0.8553, 0.329, 0.9043], ["O", 0.8237, 0.3034, 0.7937], ["O", 0.6677, 0.8156, 0.96], ["O", 0.369, 0.7346, 0.7919], ["Sc", 0.4257, 0.6161, 0.7633], ["Sc", 0.811, 0.9707, 0.8794], ["O", 0.1645, 0.8238, 0.9568], ["O", 0.1132, 0.669, 0.8405], ["O", 0.1185, 0.653, 0.7311], ["O", 0.4961, 0.6762, 0.9111], ["Hf", 0.7561, 0.7843, 0.7837], ["N", 0.5048, 0.052, 0.7883], ["O", 0.177, 0.351, 0.6765], ["O", 0.3403, 0.6713, 0.9581], ["O", 0.8332, 0.7401, 0.8255], ["O", 0.311, 0.1415, 0.9592], ["O", 0.3733, 0.7212, 0.7313], ["O", 0.0929, 0.4774, 0.7818], ["O", 0.8275, 0.7968, 0.8983], ["Hf", 0.2161, 0.5741, 0.8175], ["O", 0.2096, 0.888, 0.784], ["O", 0.0124, 0.985, 0.9562], ["N", 0.722, 0.2567, 0.7388], ["O", 0.4947, 0.5104, 0.9583], ["O", 0.6399, 0.8463, 0.8518], ["Hf", 0.353, 0.0183, 0.9324], ["O", 0.8443, 0.525, 0.7223], ["Sc", 0.9891, 0.8191, 0.9287], ["Hf", 0.0026, 0.1889, 0.6995], ["Hf", 0.3766, 0.8867, 0.7594], ["O", 0.8338, 0.687, 0.6777], ["O", 0.3006, 0.2878, 0.8467], ["Hf", 0.4465, 0.4001, 0.8099], ["O", 0.1642, 0.9359, 0.8406], ["O", 0.6523, 0.9707, 0.9056], ["O", 0.0582, 0.3907, 0.8451], ["O", 0.8094, 0.4735, 0.853], ["O", 0.3021, 0.4662, 0.7316], ["O", 0.0225, 0.4972, 0.9594], ["O", 0.048, 0.6825, 0.8991], ["Hf", 0.2092, 0.8387, 0.8716], ["Hf", 0.5328, 0.8518, 0.9395], ["N", 0.5138, 0.0147, 0.957], ["Sc", 0.745, 0.6142, 0.8627], ["Sc", 0.6632, 0.5027, 0.7014], ["O", 0.5038, 0.3569, 0.7268], ["O", 0.3257, 0.1804, 0.6737]]}, "structure_after_r2scan": {"lattice_angstrom": [[9.567, 5.524, 0.0], [-9.567, 5.524, 0.0], [0.0, 0.0, 44.274]], "sites_fractional": [["Ga", 0.0042, 0.5058, 0.6347], ["Ga", 0.1644, 0.8334, 0.6312], ["Ga", 0.9988, 0.004, 0.6334], ["Ga", 0.1694, 0.3385, 0.6339], ["Ga", 0.333, 0.6676, 0.6327], ["Ga", 0.333, 0.1741, 0.632], ["Ga", 0.501, 0.5022, 0.6359], ["Ga", 0.6687, 0.8354, 0.6336], ["Ga", 0.5002, 0.0012, 0.6321], ["Ga", 0.6677, 0.3386, 0.6348], ["Ga", 0.8332, 0.6696, 0.6345], ["Ga", 0.8339, 0.1708, 0.6329], ["N", 0.168, 0.6688, 0.6183], ["N", 0.3326, 0.0041, 0.619], ["N", 0.1648, 0.1705, 0.6188], ["N", 0.3363, 0.5018, 0.6194], ["N", 0.5014, 0.8343, 0.6189], ["N", 0.5024, 0.3381, 0.6193], ["N", 0.6666, 0.6672, 0.6199], ["N", 0.8317, 0.0032, 0.6187], ["N", 0.6665, 0.1709, 0.6196], ["N", 0.8369, 0.505, 0.6199], ["N", 0.9976, 0.8363, 0.6191], ["N", 0.0031, 0.3392, 0.6194], ["Ga", 0.1665, 0.6661, 0.5747], ["Ga", 0.3334, 0.0008, 0.5749], ["Ga", 0.166, 0.1672, 0.575], ["Ga", 0.3342, 0.4998, 0.5754], ["Ga", 0.5005, 0.8332, 0.575], ["Ga", 0.5011, 0.3347, 0.5754], ["Ga", 0.6664, 0.6662, 0.5757], ["Ga", 0.8329, 0.0003, 0.575], ["Ga", 0.6669, 0.1678, 0.5753], ["Ga", 0.8342, 0.5009, 0.5757], ["Ga", 0.9988, 0.8335, 0.5751], ["Ga", 0.001, 0.3347, 0.5754], ["N", 0.0, 0.5, 0.5606], ["N", 0.1667, 0.8333, 0.5606], ["N", 0.0, 0.0, 0.5606], ["N", 0.1667, 0.3333, 0.5606], ["N", 0.3333, 0.6667, 0.5606], ["N", 0.3333, 0.1667, 0.5606], ["N", 0.5, 0.5, 0.5606], ["N", 0.6667, 0.8333, 0.5606], ["N", 0.5, 0.0, 0.5606], ["N", 0.6667, 0.3333, 0.5606], ["N", 0.8333, 0.6667, 0.5606], ["N", 0.8333, 0.1667, 0.5606], ["Ga", 0.0, 0.5, 0.5164], ["Ga", 0.1667, 0.8333, 0.5164], ["Ga", 0.0, 0.0, 0.5164], ["Ga", 0.1667, 0.3333, 0.5164], ["Ga", 0.3333, 0.6667, 0.5164], ["Ga", 0.3333, 0.1667, 0.5164], ["Ga", 0.5, 0.5, 0.5164], ["Ga", 0.6667, 0.8333, 0.5164], ["Ga", 0.5, 0.0, 0.5164], ["Ga", 0.6667, 0.3333, 0.5164], ["Ga", 0.8333, 0.6667, 0.5164], ["Ga", 0.8333, 0.1667, 0.5164], ["N", 0.1667, 0.6667, 0.5019], ["N", 0.3333, 1.0, 0.5019], ["N", 0.1667, 0.1667, 0.5019], ["N", 0.3333, 0.5, 0.5019], ["N", 0.5, 0.8333, 0.5019], ["N", 0.5, 0.3333, 0.5019], ["N", 0.6667, 0.6667, 0.5019], ["N", 0.8333, 1.0, 0.5019], ["N", 0.6667, 0.1667, 0.5019], ["N", 0.8333, 0.5, 0.5019], ["N", 0.0, 0.8333, 0.5019], ["N", 1.0, 0.3333, 0.5019], ["Ga", 0.1667, 0.6667, 0.4577], ["Ga", 0.3333, 1.0, 0.4577], ["Ga", 0.1667, 0.1667, 0.4577], ["Ga", 0.3333, 0.5, 0.4577], ["Ga", 0.5, 0.8333, 0.4577], ["Ga", 0.5, 0.3333, 0.4577], ["Ga", 0.6667, 0.6667, 0.4577], ["Ga", 0.8333, 1.0, 0.4577], ["Ga", 0.6667, 0.1667, 0.4577], ["Ga", 0.8333, 0.5, 0.4577], ["Ga", 0.0, 0.8333, 0.4577], ["Ga", 1.0, 0.3333, 0.4577], ["N", 0.0, 0.5, 0.4433], ["N", 0.1667, 0.8333, 0.4433], ["N", 0.0, 0.0, 0.4433], ["N", 0.1667, 0.3333, 0.4433], ["N", 0.3333, 0.6667, 0.4433], ["N", 0.3333, 0.1667, 0.4433], ["N", 0.5, 0.5, 0.4433], ["N", 0.6667, 0.8333, 0.4433], ["N", 0.5, 0.0, 0.4433], ["N", 0.6667, 0.3333, 0.4433], ["N", 0.8333, 0.6667, 0.4433], ["N", 0.8333, 0.1667, 0.4433], ["Ga", 0.0, 0.5, 0.3991], ["Ga", 0.1667, 0.8333, 0.3991], ["Ga", 0.0, 0.0, 0.3991], ["Ga", 0.1667, 0.3333, 0.3991], ["Ga", 0.3333, 0.6667, 0.3991], ["Ga", 0.3333, 0.1667, 0.3991], ["Ga", 0.5, 0.5, 0.3991], ["Ga", 0.6667, 0.8333, 0.3991], ["Ga", 0.5, 0.0, 0.3991], ["Ga", 0.6667, 0.3333, 0.3991], ["Ga", 0.8333, 0.6667, 0.3991], ["Ga", 0.8333, 0.1667, 0.3991], ["N", 0.1667, 0.6667, 0.3846], ["N", 0.3333, 1.0, 0.3846], ["N", 0.1667, 0.1667, 0.3846], ["N", 0.3333, 0.5, 0.3846], ["N", 0.5, 0.8333, 0.3846], ["N", 0.5, 0.3333, 0.3846], ["N", 0.6667, 0.6667, 0.3846], ["N", 0.8333, 1.0, 0.3846], ["N", 0.6667, 0.1667, 0.3846], ["N", 0.8333, 0.5, 0.3846], ["N", 0.0, 0.8333, 0.3846], ["N", 1.0, 0.3333, 0.3846], ["H", 0.3333, 1.0, 0.3616], ["H", 0.1667, 0.1667, 0.3616], ["H", 0.3333, 0.5, 0.3616], ["H", 0.5, 0.8333, 0.3616], ["H", 0.6667, 0.6667, 0.3616], ["H", 0.6667, 0.1667, 0.3616], ["H", 0.8333, 0.5, 0.3616], ["H", 0.0, 0.8333, 0.3616], ["H", 1.0, 0.3333, 0.3616], ["Ga", 0.9996, 0.4959, 0.0009], ["Ga", 0.1653, 0.8294, 0.9997], ["Ga", 0.9988, 0.9933, 0.9988], ["Ga", 0.1653, 0.3284, 0.0004], ["Ga", 0.333, 0.6631, 0.0012], ["Ga", 0.3313, 0.1622, 0.0013], ["Ga", 0.498, 0.4964, 0.9999], ["Ga", 0.6692, 0.8277, 0.0014], ["Ga", 0.5033, 0.0022, 0.9999], ["Ga", 0.6675, 0.3333, 0.0002], ["Ga", 0.8334, 0.6628, 0.9984], ["Ga", 0.83, 0.1647, 0.0004], ["N", 0.167, 0.6647, 0.0146], ["N", 0.3327, 0.9954, 0.0144], ["N", 0.1636, 0.1603, 0.0148], ["N", 0.3319, 0.4967, 0.0149], ["N", 0.5016, 0.8319, 0.0142], ["N", 0.4981, 0.3302, 0.0142], ["N", 0.6674, 0.6607, 0.0147], ["N", 0.8348, 0.9985, 0.0136], ["N", 0.6666, 0.1666, 0.0154], ["N", 0.835, 0.4998, 0.0143], ["N", 0.9989, 0.8289, 0.014], ["N", 0.9987, 0.3291, 0.015], ["Ga", 0.1667, 0.6667, 0.0586], ["Ga", 0.3332, 0.9991, 0.0585], ["Ga", 0.1659, 0.1657, 0.0586], ["Ga", 0.3332, 0.4995, 0.0587], ["Ga", 0.5002, 0.8336, 0.0585], ["Ga", 0.4999, 0.3331, 0.0584], ["Ga", 0.6671, 0.6654, 0.0586], ["Ga", 0.8342, 0.0004, 0.0582], ["Ga", 0.6667, 0.1668, 0.0589], ["Ga", 0.8336, 0.5005, 0.0584], ["Ga", 0.9997, 0.8326, 0.0582], ["Ga", 0.9999, 0.3328, 0.0587], ["N", 0.0, 0.5, 0.0731], ["N", 0.1667, 0.8333, 0.0731], ["N", 0.0, 0.0, 0.0731], ["N", 0.1667, 0.3333, 0.0731], ["N", 0.3333, 0.6667, 0.0731], ["N", 0.3333, 0.1667, 0.0731], ["N", 0.5, 0.5, 0.0731], ["N", 0.6667, 0.8333, 0.0731], ["N", 0.5, 0.0, 0.0731], ["N", 0.6667, 0.3333, 0.0731], ["N", 0.8333, 0.6667, 0.0731], ["N", 0.8333, 0.1667, 0.0731], ["Ga", 0.0, 0.5, 0.1173], ["Ga", 0.1667, 0.8333, 0.1173], ["Ga", 0.0, 0.0, 0.1173], ["Ga", 0.1667, 0.3333, 0.1173], ["Ga", 0.3333, 0.6667, 0.1173], ["Ga", 0.3333, 0.1667, 0.1173], ["Ga", 0.5, 0.5, 0.1173], ["Ga", 0.6667, 0.8333, 0.1173], ["Ga", 0.5, 0.0, 0.1173], ["Ga", 0.6667, 0.3333, 0.1173], ["Ga", 0.8333, 0.6667, 0.1173], ["Ga", 0.8333, 0.1667, 0.1173], ["N", 0.1667, 0.6667, 0.1318], ["N", 0.3333, 1.0, 0.1318], ["N", 0.1667, 0.1667, 0.1318], ["N", 0.3333, 0.5, 0.1318], ["N", 0.5, 0.8333, 0.1318], ["N", 0.5, 0.3333, 0.1318], ["N", 0.6667, 0.6667, 0.1318], ["N", 0.8333, 1.0, 0.1318], ["N", 0.6667, 0.1667, 0.1318], ["N", 0.8333, 0.5, 0.1318], ["N", 0.0, 0.8333, 0.1318], ["N", 1.0, 0.3333, 0.1318], ["Ga", 0.1667, 0.6667, 0.176], ["Ga", 0.3333, 1.0, 0.176], ["Ga", 0.1667, 0.1667, 0.176], ["Ga", 0.3333, 0.5, 0.176], ["Ga", 0.5, 0.8333, 0.176], ["Ga", 0.5, 0.3333, 0.176], ["Ga", 0.6667, 0.6667, 0.176], ["Ga", 0.8333, 1.0, 0.176], ["Ga", 0.6667, 0.1667, 0.176], ["Ga", 0.8333, 0.5, 0.176], ["Ga", 0.0, 0.8333, 0.176], ["Ga", 1.0, 0.3333, 0.176], ["N", 0.0, 0.5, 0.1904], ["N", 0.1667, 0.8333, 0.1904], ["N", 0.0, 0.0, 0.1904], ["N", 0.1667, 0.3333, 0.1904], ["N", 0.3333, 0.6667, 0.1904], ["N", 0.3333, 0.1667, 0.1904], ["N", 0.5, 0.5, 0.1904], ["N", 0.6667, 0.8333, 0.1904], ["N", 0.5, 0.0, 0.1904], ["N", 0.6667, 0.3333, 0.1904], ["N", 0.8333, 0.6667, 0.1904], ["N", 0.8333, 0.1667, 0.1904], ["Ga", 0.0, 0.5, 0.2346], ["Ga", 0.1667, 0.8333, 0.2346], ["Ga", 0.0, 0.0, 0.2346], ["Ga", 0.1667, 0.3333, 0.2346], ["Ga", 0.3333, 0.6667, 0.2346], ["Ga", 0.3333, 0.1667, 0.2346], ["Ga", 0.5, 0.5, 0.2346], ["Ga", 0.6667, 0.8333, 0.2346], ["Ga", 0.5, 0.0, 0.2346], ["Ga", 0.6667, 0.3333, 0.2346], ["Ga", 0.8333, 0.6667, 0.2346], ["Ga", 0.8333, 0.1667, 0.2346], ["N", 0.1667, 0.6667, 0.2491], ["N", 0.3333, 1.0, 0.2491], ["N", 0.1667, 0.1667, 0.2491], ["N", 0.3333, 0.5, 0.2491], ["N", 0.5, 0.8333, 0.2491], ["N", 0.5, 0.3333, 0.2491], ["N", 0.6667, 0.6667, 0.2491], ["N", 0.8333, 1.0, 0.2491], ["N", 0.6667, 0.1667, 0.2491], ["N", 0.8333, 0.5, 0.2491], ["N", 0.0, 0.8333, 0.2491], ["N", 1.0, 0.3333, 0.2491], ["H", 0.3333, 1.0, 0.2721], ["H", 0.1667, 0.1667, 0.2721], ["H", 0.3333, 0.5, 0.2721], ["H", 0.5, 0.8333, 0.2721], ["H", 0.6667, 0.6667, 0.2721], ["H", 0.6667, 0.1667, 0.2721], ["H", 0.8333, 0.5, 0.2721], ["H", 0.0, 0.8333, 0.2721], ["H", 1.0, 0.3333, 0.2721], ["O", 0.1744, 0.9684, 0.9057], ["O", 0.3414, 0.8237, 0.9084], ["O", 0.8529, 0.1991, 0.6741], ["Sc", 0.6593, 0.2991, 0.8285], ["Hf", 0.6692, 0.2092, 0.9311], ["Sc", 0.1672, 0.6543, 0.9346], ["O", 0.015, 0.8625, 0.7221], ["O", 0.4765, 0.9788, 0.6734], ["Sc", 0.3446, 0.3304, 0.7032], ["O", 0.3319, 0.6629, 0.6741], ["O", 0.9148, 0.6146, 0.7814], ["O", 0.3436, 0.5875, 0.8522], ["Hf", 0.7356, 0.0648, 0.7545], ["Hf", 0.0181, 0.7732, 0.8088], ["N", 0.3289, 0.0232, 0.734], ["O", 0.2943, 0.3076, 0.9052], ["O", 0.0204, 0.5263, 0.677], ["Sc", 0.1281, 0.2667, 0.868], ["O", 0.5521, 0.9569, 0.7318], ["O", 0.0082, 0.1636, 0.9082], ["O", 0.604, 0.4919, 0.8992], ["O", 0.256, 0.1588, 0.7872], ["O", 0.6666, 0.8303, 0.6755], ["N", 0.4918, 0.1729, 0.9087], ["Hf", 0.4655, 0.7603, 0.8737], ["O", 0.5585, 0.5771, 0.7889], ["O", 0.2838, 0.44, 0.7942], ["Hf", 0.1541, 0.151, 0.9347], ["Hf", 0.1466, 0.0109, 0.7546], ["Hf", 0.5276, 0.1978, 0.7531], ["O", 0.5012, 0.4866, 0.6777], ["O", 0.9789, 0.0157, 0.6742], ["O", 0.6952, 0.1155, 0.8342], ["Sc", 0.6587, 0.6355, 0.932], ["N", 0.1624, 0.3135, 0.9579], ["O", 0.3902, 0.8672, 0.8493], ["Hf", 0.4536, 0.3043, 0.8797], ["Sc", 0.3482, 0.0639, 0.8122], ["Hf", 0.1977, 0.5417, 0.7079], ["N", 0.5332, 0.2886, 0.7924], ["O", 0.8234, 0.1821, 0.9586], ["O", 0.1508, 0.4845, 0.909], ["Sc", 0.5593, 0.9319, 0.8165], ["Sc", 0.8324, 0.3415, 0.7004], ["Hf", 0.011, 0.6963, 0.7033], ["O", 0.4612, 0.1689, 0.8484], ["O", 0.158, 0.8313, 0.6728], ["O", 0.5672, 0.4418, 0.8429], ["O", 0.8332, 0.6723, 0.9563], ["O", 0.6765, 0.3406, 0.9595], ["N", 0.0138, 0.355, 0.7255], ["O", 0.1415, 0.1734, 0.7307], ["Sc", 0.5053, 0.8323, 0.6952], ["Sc", 0.322, 0.0074, 0.689], ["O", 0.9663, 0.8909, 0.7811], ["O", 0.6789, 0.8876, 0.7839], ["Sc", 0.3323, 0.4831, 0.9322], ["O", 0.9505, 0.1041, 0.8512], ["O", 0.9244, 0.1743, 0.7798], ["O", 0.7142, 0.7031, 0.7361], ["O", 0.6879, 0.3643, 0.6759], ["Sc", 0.1191, 0.3169, 0.7624], ["Sc", 0.9769, 0.4885, 0.8749], ["O", 0.8406, 0.0216, 0.7243], ["Hf", 0.9035, 0.4413, 0.765], ["Sc", 0.8921, 0.2145, 0.822], ["Sc", 0.8312, 0.8504, 0.7027], ["Hf", 0.9934, 0.3188, 0.9346], ["O", 0.8517, 0.3223, 0.9051], ["O", 0.8297, 0.348, 0.8042], ["O", 0.6627, 0.8101, 0.9598], ["O", 0.3609, 0.7219, 0.7916], ["Sc", 0.4179, 0.6021, 0.7646], ["Sc", 0.8058, 0.9561, 0.8783], ["O", 0.1614, 0.8173, 0.9571], ["O", 0.1086, 0.6629, 0.8404], ["O", 0.1461, 0.6762, 0.7295], ["O", 0.488, 0.6663, 0.9115], ["Hf", 0.7501, 0.7516, 0.7813], ["N", 0.4913, 0.0207, 0.785], ["O", 0.1771, 0.3438, 0.6766], ["O", 0.3382, 0.6667, 0.9584], ["O", 0.8241, 0.7259, 0.8253], ["O", 0.3048, 0.1332, 0.9597], ["O", 0.3832, 0.708, 0.731], ["O", 0.0889, 0.4779, 0.7815], ["O", 0.8226, 0.7844, 0.8982], ["Hf", 0.2114, 0.5648, 0.8187], ["O", 0.1984, 0.8757, 0.7825], ["O", 0.0072, 0.9766, 0.9565], ["N", 0.7302, 0.2481, 0.7433], ["O", 0.4909, 0.5048, 0.9585], ["O", 0.6377, 0.8312, 0.8505], ["Hf", 0.3504, 0.0123, 0.9326], ["O", 0.8489, 0.5183, 0.7234], ["Sc", 0.9859, 0.8109, 0.9285], ["Hf", 0.0011, 0.1834, 0.6994], ["Hf", 0.3537, 0.8607, 0.7566], ["O", 0.8345, 0.6807, 0.6773], ["O", 0.2959, 0.2847, 0.8472], ["Hf", 0.423, 0.3751, 0.8091], ["O", 0.1613, 0.9286, 0.8398], ["O", 0.6443, 0.9488, 0.9035], ["O", 0.057, 0.3876, 0.8462], ["O", 0.8092, 0.4731, 0.8581], ["O", 0.2971, 0.4524, 0.733], ["O", 0.0222, 0.4922, 0.9596], ["O", 0.0514, 0.6823, 0.8995], ["Hf", 0.2101, 0.8362, 0.8706], ["Hf", 0.5279, 0.8457, 0.939], ["N", 0.5152, 0.0128, 0.9568], ["Sc", 0.7347, 0.6016, 0.8627], ["Sc", 0.6655, 0.5055, 0.7043], ["O", 0.5072, 0.3468, 0.7276], ["O", 0.3241, 0.1755, 0.6737]]}, "definitions": "The barrier for holes is the channel's valence edge less the insulator's, and that for electrons is the insulator's conduction edge less the channel's. By our own rule, the glass's valence edge passes over one filled level for every 20 anions, which in oxides usually puts it 0.2 to 0.7 eV under the highest, and with nitrogen can put it further. Its conduction edge passes over up to as many empty levels that are spread over fewer than ten atoms.", "run_times": ["r²SCAN and HSE06 on the channel's crystal (4 atoms): 11 s on 16 vCPUs (Intel Xeon).", "melt, quench and vibrations of the glass with PET-MAD, 6 runs (101 atoms): 1,598 to 2,360 s each on 4 vCPUs (AMD EPYC).", "r²SCAN relaxation of the glass in the DFT code, 6 runs (101 atoms): 128 to 354 s each on 16 vCPUs (AMD EPYC, Intel Xeon).", "levels of the glass in the DFT code, once with HSE06 and twice with dielectric-dependent PBE0, 6 runs (101 atoms): 364 to 923 s each on 16 vCPUs (AMD EPYC, Intel Xeon).", "melt and quench of the insulator on the channel with PET-MAD, 10 runs (283 atoms): 677 to 1,950 s each on 16 vCPUs (AMD EPYC, Intel Xeon).", "r²SCAN relaxation of the stack in the DFT code, 10 runs (373 atoms): 375 to 1,369 s each on 16 vCPUs (AMD EPYC, Intel Xeon)."]}